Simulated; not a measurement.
{"material": "amorphous SiO₂/largely crystalline HfO₂ with an oxide layer of 50% Ag and 50% V", "family": "dipole layers between amorphous silica and largely crystalline hafnia", "design": {"dopant": "Ag", "codopant": "V", "share": 50}, "added_cations_1e14_per_cm2": {"Ag": 3.63, "V": 3.63}, "method": "Learned potentials made this structure. NEP89 quenched the two films, and PET-MAD relaxed them, and then, with every mass set to 25 u, melted the middle of the stack at 5000 K, held it at 3200 K for 4.5 ps, cooled it to 1400 K in 9 ps and then to 100 K, and relaxed it. r²SCAN at 500 eV (PAW, Γ point, dipole correction) then relaxed it for up to 12 steps, towards 0.12 eV/Å. Atoms tagged 0 stayed where the potentials put them, and those tagged 2 moved as one body. The undoped stacks' and crystalline oxides' values were calculated beforehand in the DFT code, with the same PAW files. A threshold shift is the vacuum step of a blank, which is the same stack with a layer of HfO₂, less this stack's.", "check_against_measurements": "This method missed its check: for six elements, differences between mean shifts were 0.32 V off, where 0.25 was allowed and predicting no change gives 0.44. That supports a large change's direction, and not its size. The other quantities are unchecked. No measured shift was compared for Ag. No measured shift was compared for V.", "limits": "There is no silicon channel, gate metal or fixed charge, and the layer was put at the interface by hand. The potentials have no explicit long-range electrostatics. PET-MAD's energies favour large dipoles more than r²SCAN's do, so it probably exaggerates differences between layers. The slab's free faces can set its gap. The melt's height is fixed by an assumed volume for each oxide, which the added thickness mostly repeats.", "note": "This is one small glass. Its step scatters from glass to glass by 0.6 to 1.2 V, depending on the layer, so only the mean of many is a prediction. A state's shares are as the DFT code divides it among the atoms, and another division would give other shares.", "zero_of_the_shifts": "The blank only adds HfO₂ to HfO₂, which should shift nothing, yet its vacuum step lies 0.26 ± 0.05 V from that of the stack with no layer, for an unknown cause. So the zero of these shifts is unsure by about that much, and those from the blank were mostly more negative than the measured ones.", "threshold_shift_of_all_cells_V": {"mean": -0.588, "standard_error": 0.077, "cells": 123, "mean_from_the_stack_with_no_layer": -0.32}, "r2SCAN": {"vacuum_step_hafnia_less_silica_eV": -2.539, "slab_gap_eV": 0.32, "highest_filled_state_shares": {"O": 0.38, "Si": 0.02, "Hf": 0.0, "V": 0.0, "Ag": 0.59}, "lowest_empty_state_shares": {"O": 0.2, "Si": 0.0, "Hf": 0.01, "V": 0.78, "Ag": 0.0}, "threshold_shift_V": 0.995, "largest_force_left_eV_per_angstrom": 0.094, "dopants": {"Ag": {"effective_coordination_number": 2.59, "oxygen_bond_angstrom": 2.211, "share_of_its_oxygens_on_Si": 0.5, "share_of_its_oxygens_on_Hf": 0.3}, "V": {"effective_coordination_number": 3.85, "oxygen_bond_angstrom": 1.719, "share_of_its_oxygens_on_Si": 0.2, "share_of_its_oxygens_on_Hf": 0.47}}, "Si_O_Si_bridges": 46, "oxygens_on_one_Si": 5, "O_O_bonds": 0}, "structure_from_the_learned_potentials": {"cell_angstrom": [10.5, 10.5, 29.0], "elements": "O Si Si Si O O O Si O O O O O O O Si O O Si Si O O Si O O Si O O Si O Si O Si O Si O O O Si O O O O O Si Si O O O Si O O O O Si O O Si O O O O O Si O Si O Si Si Si O O O O O Hf O Hf O O Hf Hf Hf Hf Hf O O O Hf O O O O Hf O Hf O O O O O O O O O O O O O Hf O Hf Hf O Hf Hf O O O O Hf Hf O O O Hf O O Hf O Hf Hf Hf O O O Hf O O O O Hf O O V O O O Ag O V Ag O O V O Ag O Ag O O O V O", "tags": "11101010011010101100010010001110100001111110111101101010100001010011101011112111111121212122222122121222122212212221111121112221112222112212212111111111111111111111", "positions_angstrom": [[10.05, 5.717, 14.756], [6.01, 9.086, 10.148], [2.403, 6.545, 12.727], [6.634, 8.382, 7.294], [2.697, 1.473, 13.578], [3.826, 2.789, 8.609], [6.201, 0.102, 10.61], [9.465, 2.589, 8.062], [0.504, 2.255, 7.598], [8.786, 7.197, 12.864], [1.622, 8.494, 9.855], [0.215, 10.23, 7.556], [6.854, 8.076, 11.126], [9.564, 5.928, 5.874], [5.01, 1.386, 12.442], [0.152, 10.073, 5.92], [0.479, 3.142, 11.336], [6.191, 2.703, 10.322], [8.408, 1.641, 5.625], [4.251, 2.934, 7.069], [5.741, 6.997, 7.296], [4.422, 8.75, 9.962], [5.97, 5.375, 7.217], [7.142, 5.053, 6.153], [10.182, 5.086, 12.273], [5.689, 0.572, 5.887], [8.088, 7.968, 6.751], [10.138, 7.206, 8.185], [0.003, 1.788, 10.665], [3.493, 6.242, 13.955], [6.031, 4.33, 10.172], [8.391, 1.663, 7.26], [3.281, 3.526, 9.941], [6.766, 9.087, 8.736], [2.854, 0.858, 5.933], [1.548, 0.157, 5.261], [4.211, 0.313, 5.217], [1.106, 0.96, 9.778], [0.216, 7.568, 9.683], [0.53, 6.149, 10.318], [4.428, 4.607, 10.362], [8.259, 9.655, 12.545], [1.885, 4.253, 9.716], [4.683, 4.481, 6.77], [8.378, 8.288, 11.719], [2.979, 8.826, 10.741], [6.812, 5.071, 11.353], [9.305, 2.215, 9.627], [3.076, 2.492, 6.008], [6.238, 1.492, 11.38], [2.197, 5.1, 12.096], [6.43, 4.784, 8.653], [9.51, 8.296, 10.539], [9.149, 4.119, 7.665], [10.092, 6.336, 13.252], [2.651, 0.53, 7.543], [3.151, 7.646, 11.845], [9.586, 7.378, 6.652], [9.504, 0.503, 5.226], [8.792, 3.213, 5.226], [6.974, 1.133, 5.036], [3.119, 2.369, 11.067], [6.045, 9.573, 6.381], [3.424, 1.214, 12.124], [5.433, 1.809, 6.924], [8.686, 4.574, 6.172], [10.047, 0.831, 11.868], [8.755, 0.653, 12.857], [0.937, 4.721, 11.062], [1.196, 0.878, 8.177], [7.596, 1.668, 12.24], [10.424, 8.464, 5.754], [8.376, 2.739, 20.268], [1.609, 9.775, 16.332], [1.364, 2.761, 20.239], [8.299, 6.858, 18.608], [10.149, 1.357, 22.148], [3.128, 4.211, 19.861], [4.828, 8.008, 20.261], [6.62, 2.813, 18.296], [4.95, 1.555, 18.701], [10.11, 4.109, 19.806], [10.165, 9.428, 19.79], [6.642, 9.439, 19.838], [6.649, 5.136, 23.537], [10.13, 5.453, 17.873], [4.9, 9.088, 23.901], [3.207, 0.31, 18.234], [4.9, 7.72, 22.431], [4.715, 6.237, 16.502], [3.145, 3.885, 21.951], [6.649, 6.604, 22.142], [10.152, 3.885, 21.954], [10.148, 5.134, 23.54], [3.147, 1.356, 22.146], [8.391, 1.466, 18.656], [4.896, 3.839, 23.902], [1.402, 9.084, 23.903], [6.615, 8.062, 18.375], [10.148, 6.604, 22.147], [4.94, 5.25, 20.131], [1.401, 3.838, 23.914], [1.398, 1.027, 23.964], [8.399, 1.031, 23.962], [3.268, 8.32, 18.084], [8.395, 6.282, 23.96], [6.656, 3.883, 21.954], [4.9, 1.029, 23.956], [4.973, 2.744, 20.32], [4.899, 2.47, 22.43], [6.656, 9.133, 21.948], [1.347, 1.59, 18.52], [1.398, 7.719, 22.428], [1.398, 6.281, 23.961], [8.4, 7.721, 22.429], [1.352, 6.746, 18.467], [8.256, 6.699, 16.505], [10.126, 7.967, 18.39], [10.101, 0.332, 18.245], [1.514, 7.996, 20.17], [10.149, 10.381, 23.534], [3.149, 9.419, 19.872], [10.104, 2.778, 18.309], [6.634, 5.547, 18.325], [3.151, 6.605, 22.146], [6.651, 10.385, 23.533], [10.151, 9.134, 21.947], [4.881, 0.067, 20.099], [6.674, 4.159, 19.84], [8.472, 5.307, 19.976], [1.398, 2.472, 22.437], [8.401, 2.474, 22.435], [3.148, 10.381, 23.533], [8.404, 3.839, 23.912], [3.237, 2.805, 18.442], [3.154, 5.754, 18.531], [3.148, 5.134, 23.538], [6.652, 1.356, 22.143], [8.411, 0.056, 20.093], [4.901, 6.281, 23.964], [8.402, 9.088, 23.904], [4.978, 6.688, 18.641], [3.148, 9.133, 21.946], [1.236, 5.292, 19.91], [3.452, 6.873, 15.616], [1.788, 2.06, 16.378], [2.977, 10.257, 11.539], [1.419, 0.063, 19.967], [0.059, 1.533, 15.347], [6.651, 0.35, 18.29], [9.235, 5.375, 16.248], [5.344, 5.757, 12.735], [0.997, 7.181, 13.233], [4.108, 3.221, 15.32], [3.138, 9.673, 16.7], [8.887, 1.012, 14.376], [6.019, 4.028, 16.158], [1.962, 6.676, 16.38], [8.375, 3.809, 12.431], [4.069, 0.608, 15.952], [8.282, 4.053, 16.109], [3.847, 8.552, 15.463], [3.13, 1.921, 15.249], [8.371, 8.058, 20.287]]}, "structure_after_r2SCAN": {"cell_angstrom": [10.5, 10.5, 29.0], "elements": "O Si Si Si O O O Si O O O O O O O Si O O Si Si O O Si O O Si O O Si O Si O Si O Si O O O Si O O O O O Si Si O O O Si O O O O Si O O Si O O O O O Si O Si O Si Si Si O O O O O Hf O Hf O O Hf Hf Hf Hf Hf O O O Hf O O O O Hf O Hf O O O O O O O O O O O O O Hf O Hf Hf O Hf Hf O O O O Hf Hf O O O Hf O O Hf O Hf Hf Hf O O O Hf O O O O Hf O O V O O O Ag O V Ag O O V O Ag O Ag O O O V O", "tags": "11101010011010101100010010001110100001111110111101101010100001010011101011112111111121212122222122121222122212212221111121112221112222112212212111111111111111111111", "positions_angstrom": [[9.981, 5.82, 14.781], [5.993, 9.133, 10.136], [2.379, 6.603, 12.738], [6.634, 8.382, 7.294], [2.677, 1.559, 13.587], [3.826, 2.789, 8.609], [6.219, 0.147, 10.595], [9.465, 2.589, 8.062], [0.504, 2.255, 7.598], [8.752, 7.196, 12.822], [1.602, 8.517, 9.873], [0.215, 10.23, 7.556], [6.814, 8.118, 11.135], [9.564, 5.928, 5.874], [5.005, 1.384, 12.46], [0.152, 10.073, 5.92], [0.502, 3.162, 11.325], [6.2, 2.754, 10.385], [8.408, 1.641, 5.625], [4.251, 2.934, 7.069], [5.741, 6.997, 7.296], [4.398, 8.82, 9.97], [5.97, 5.375, 7.217], [7.142, 5.053, 6.153], [10.204, 5.07, 12.334], [5.689, 0.572, 5.887], [8.088, 7.968, 6.751], [10.138, 7.206, 8.185], [0.01, 1.809, 10.66], [3.46, 6.363, 13.995], [6.026, 4.374, 10.179], [8.391, 1.663, 7.26], [3.288, 3.551, 9.928], [6.766, 9.087, 8.736], [2.854, 0.858, 5.933], [1.548, 0.157, 5.261], [4.211, 0.313, 5.217], [1.112, 0.972, 9.78], [0.201, 7.58, 9.681], [0.503, 6.176, 10.366], [4.423, 4.641, 10.348], [8.267, 9.663, 12.535], [1.9, 4.301, 9.729], [4.683, 4.481, 6.77], [8.352, 8.307, 11.69], [2.955, 8.878, 10.749], [6.795, 5.16, 11.34], [9.307, 2.231, 9.632], [3.076, 2.492, 6.008], [6.242, 1.515, 11.406], [2.208, 5.146, 12.127], [6.43, 4.784, 8.653], [9.48, 8.31, 10.516], [9.149, 4.119, 7.665], [10.066, 6.368, 13.242], [2.651, 0.53, 7.543], [3.136, 7.697, 11.856], [9.586, 7.378, 6.652], [9.504, 0.503, 5.226], [8.792, 3.213, 5.226], [6.974, 1.133, 5.036], [3.134, 2.409, 11.074], [6.045, 9.573, 6.381], [3.416, 1.256, 12.135], [5.433, 1.809, 6.924], [8.686, 4.574, 6.172], [10.049, 0.861, 11.867], [8.77, 0.654, 12.854], [0.957, 4.744, 11.079], [1.196, 0.878, 8.177], [7.595, 1.677, 12.285], [10.424, 8.464, 5.754], [8.323, 2.975, 20.295], [1.555, 9.952, 16.359], [1.31, 2.998, 20.266], [8.227, 7.089, 18.634], [10.091, 1.613, 22.18], [3.064, 4.433, 19.892], [4.772, 8.246, 20.296], [6.544, 3.036, 18.336], [4.886, 1.781, 18.744], [10.062, 4.338, 19.827], [10.11, 9.654, 19.817], [6.577, 9.672, 19.868], [6.591, 5.392, 23.568], [10.103, 5.648, 17.893], [4.842, 9.344, 23.933], [3.152, 0.518, 18.256], [4.842, 7.976, 22.462], [4.646, 6.407, 16.552], [3.087, 4.142, 21.983], [6.591, 6.86, 22.174], [10.094, 4.141, 21.986], [10.09, 5.39, 23.571], [3.089, 1.612, 22.177], [8.332, 1.686, 18.688], [4.838, 4.095, 23.933], [1.344, 9.341, 23.934], [6.551, 8.292, 18.412], [10.09, 6.86, 22.178], [4.88, 5.484, 20.16], [1.343, 4.094, 23.945], [1.34, 1.283, 23.995], [8.341, 1.287, 23.994], [3.203, 8.531, 18.123], [8.337, 6.539, 23.992], [6.598, 4.139, 21.985], [4.842, 1.285, 23.987], [4.911, 2.985, 20.354], [4.841, 2.726, 22.462], [6.598, 9.389, 21.979], [1.292, 1.807, 18.532], [1.34, 7.975, 22.46], [1.34, 6.537, 23.992], [8.342, 7.978, 22.46], [1.298, 6.963, 18.496], [8.25, 6.93, 16.544], [10.071, 8.173, 18.44], [10.036, 0.54, 18.274], [1.458, 8.236, 20.209], [10.091, 10.638, 23.566], [3.089, 9.644, 19.894], [10.056, 2.99, 18.337], [6.577, 5.782, 18.364], [3.093, 6.861, 22.178], [6.593, 10.641, 23.564], [10.093, 9.39, 21.978], [4.818, 0.308, 20.144], [6.614, 4.389, 19.859], [8.426, 5.543, 19.998], [1.34, 2.728, 22.469], [8.343, 2.73, 22.467], [3.09, 10.637, 23.564], [8.346, 4.095, 23.944], [3.177, 3.024, 18.477], [3.089, 5.967, 18.574], [3.09, 5.39, 23.569], [6.594, 1.612, 22.175], [8.353, 0.293, 20.129], [4.843, 6.537, 23.995], [8.344, 9.344, 23.936], [4.91, 6.909, 18.672], [3.09, 9.389, 21.978], [1.172, 5.534, 19.959], [3.386, 7.018, 15.638], [1.726, 2.264, 16.4], [2.946, 10.297, 11.575], [1.361, 0.3, 19.988], [0.064, 1.616, 15.337], [6.59, 0.57, 18.334], [9.182, 5.57, 16.288], [5.341, 5.936, 12.7], [0.963, 7.224, 13.232], [4.036, 3.396, 15.296], [3.091, 9.87, 16.711], [8.942, 0.951, 14.385], [5.961, 4.213, 16.051], [1.9, 6.853, 16.409], [8.365, 3.844, 12.341], [3.996, 0.802, 15.978], [8.174, 4.279, 16.211], [3.756, 8.706, 15.5], [3.053, 2.099, 15.244], [8.307, 8.298, 20.317]]}, "run_times": ["melt and quench of 2 cells with the learned potential PET-MAD, 64 runs (164 atoms): 2,254 to 5,257 s each on 4 vCPUs (AMD EPYC, Intel Xeon).", "r²SCAN relaxation, 126 runs (164 atoms): 85 to 1,202 s each on 16 vCPUs (AMD EPYC, Intel Xeon).", "HSE06 single point, 4 runs (164 atoms): 884 to 1,703 s each on 16 vCPUs (Intel Xeon)."]}